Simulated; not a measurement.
{"formula": "BaAg4Br6", "space_group": "I-42m", "property": "lattice thermal conductivity", "of": {"temperature_K": 300}, "method": {"name": "harmonic phonons by finite displacements in r²SCAN+rVV10", "program": "Our DFT code for the forces and phonopy 4.13 for the interpolation, with our own scripts for the force constants and sums", "known_error": "In our tests of r²SCAN, 11 of 136 crystals with a measured structure had an imaginary mode, and in 7 crystals whose lowest mode was at 20i to 73i cm⁻¹, VASP's lay within 9 cm⁻¹ of it."}, "notes": ["Wavevectors q are in the reciprocal axes of the conventional cell.", "The remaining notes are on the crystal's structure and ground state.", "r²SCAN+rVV10 puts Cu's and Ag's filled d levels too high, so such a compound's gap is typically 1 to 2 eV too narrow, and can close."], "values": {"conductivity_W_per_m_K": null}, "structure": {"cell": {"a": 5.557, "c": 21.428}, "sites": [["Ag", "8i", 0.181, 0.181, 0.3304], ["Ba", "2a", 0, 0, 0], ["Br", "4e", 0, 0, 0.2271], ["Br", "8h", 0, 0.5, 0.0868]], "relaxed_in": "r²SCAN+rVV10", "starting_structure": "a calculated one from the Alexandria database"}, "ground_state": {"method": "r²SCAN+rVV10", "program": "our DFT code", "energy_above_hull_meV_per_atom": 60, "magnetic_order": "none"}, "notes_on_the_results": {"notes": ["No conductivity was calculated, since the Boltzmann equation needs every phonon to be real.", "There are imaginary modes at 1 of the 4 wavevectors that were calculated. The lowest calculated mode is 22i cm⁻¹ at q = (1/2, 1/2, 0). It has 56% of its kinetic energy on Ag and 44% on Br, and moves the atoms mostly perpendicular to c. So the crystal would probably distort at 0 K, unless zero-point motion prevents it. Heat can make such a structure stable, which harmonic phonons can't show."]}, "run_times": {"this_property": ["Our DFT code, r²SCAN+rVV10 single point (11 atoms, 72 k-points): 20 s on 4 vCPUs (Intel Xeon).", "Our DFT code, r²SCAN+rVV10 single point, 44 runs: from 6 s (11 atoms, 72 k-points) to 90 s (22 atoms, 36 k-points) on 16 vCPUs, summing to 18 min.", "Our DFT code, r²SCAN DFPT permittivity and Born charges with their ground state (11 atoms, 75 k-points, further k-points of its own for the field's response): 20 s on 16 vCPUs (Intel Xeon).", "phonopy, phonon spectrum and thermal properties from given force constants (11 atoms): 6 s on 4 vCPUs (Intel Xeon).", "phonopy, phonon density of states from given force constants (11 atoms): 3 s on 4 vCPUs (Intel Xeon).", "Together these used 5.0 vCPU-hours."]}}